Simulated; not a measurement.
{"formula": "Pt5GaP", "space_group": "P4/mmm", "property": "orbital make-up of the electronic states", "method": {"name": "r²SCAN, with Löwdin's projections of the states", "program": "our DFT code", "known_error": "In our tests on 61 crystals, our DFT code and VASP agreed within 0.05 eV on a centre and 1 point on a share nine times in ten, but another choice of orbitals often changes a share by 10 to 60% of itself, and typically moves a centre by 0.1 eV, or by 0.3 for an early metal's d and 0.7 for a metal's p."}, "notes": ["Our DFT code projects the states on free atoms' orbitals, made orthogonal by Löwdin's method, and our own script averages over energy, so counts and shares are approximate.", "A shell's centre is the mean energy of the middle 80% of its filled states, over all its element's atoms, and its marks are the means around their 10% and 90% points. Its count includes its share of the bonds, so a formally empty shell has one too.", "Energies are from the Fermi level, and states are counted down to −12 eV, or −17 for Ga 4s, Ga 4p and P 3p. A shell may have gaps between its marks, so its centre is a mean and needn't be a level. Weight in a distant band can pull a mark far out, and the centre too.", "Densities of states are of both spins, and are converged to about 5%, except beside narrow peaks and in dips. Those at the Fermi level are averaged over about 0.1 eV, so beside a steep edge they take in its tail.", "The rest of the states lies in shells that aren't named, such as most elements' outer s, or in no orbital, as between the atoms. Most metals' empty p shells aren't projected on, so their neighbours' counts and shares take in part of that weight.", "These states are calculated without spin–orbit coupling, which would split Pt 5d."], "values": {"filled_shells": {"Pt 5d": {"electrons_per_atom": 8.9, "centre_eV": -3.84, "lower_mark_eV": -6.6, "upper_mark_eV": -1.5}, "Ga 4s": {"electrons_per_atom": 1.2, "centre_eV": -7.55, "lower_mark_eV": -9.9, "upper_mark_eV": -1.3}, "Ga 4p": {"electrons_per_atom": 2.2, "centre_eV": -5.16, "lower_mark_eV": -8.1, "upper_mark_eV": -2.0}, "P 3p": {"electrons_per_atom": 3.5, "centre_eV": -6.52, "lower_mark_eV": -8.7, "upper_mark_eV": -1.8}}, "states_at_the_fermi_level_per_eV_per_atom": 0.14, "mean_states_per_eV_per_atom_in_ranges_from_the_fermi_level": {"−1.5 to 0 eV": 0.49, "−0.3 to 0 eV": 0.13, "0 to 0.3 eV": 0.16, "0 to 1.5 eV": 0.39}, "shares_at_the_fermi_level_percent": {"Pt 5d": 71, "Ga 4p": 10, "P 3p": 6, "Ga 4s": 3, "the rest": 10}, "states_at_the_fermi_level_per_eV_per_atom_of_its_element": {"Pt 5d": 0.14, "Ga 4s": 0.033, "Ga 4p": 0.092, "P 3p": 0.06}}, "structure": {"cell": {"a": 3.913, "c": 6.888}, "sites": [["Pt", "1a", 0, 0, 0], ["Pt", "4i", 0, 0.5, 0.2903], ["Ga", "1c", 0.5, 0.5, 0], ["P", "1b", 0, 0, 0.5]], "relaxed_in": "r²SCAN", "starting_structure": "a calculated one from the Materials Project"}, "ground_state": {"method": "r²SCAN", "program": "our DFT code", "energy_above_hull_meV_per_atom": 0, "magnetic_order": "none"}, "notes_on_the_results": {"notes": ["Within 1.5 eV of the Fermi level the density of states, per eV and atom and averaged over about 0.1 eV, is highest (0.86) at the lower end of that range. Within 1.5 eV of the Fermi level it is lowest (0.13) at −0.05 eV."]}, "run_times": {"this_property": ["Our DFT code, r²SCAN single point with density of states (7 atoms, 405 k-points, 2,890-point k-mesh for the density of states): 19 s on 4 vCPUs (AMD EPYC)."]}}